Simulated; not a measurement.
{"formula": "Mg2Ni3Rh", "space_group": "R-3m", "property": "surface energy and work function", "of": {"face": "(0 0 0 1)", "terminations": ["3 Ni, with Mg at 1.53 Å beneath it as cut", "Mg, with Rh at 0.53 Å beneath it as cut"]}, "method": {"name": "r²SCAN on a slab", "program": "dft", "known_error": "In our r²SCAN tests on four faces of Fe and Ni, work functions were 0.25 to 1.0 eV too low, and Fe's mean surface energy matched measurement; other magnets' are untested."}, "notes": ["The slab was started in the crystal's magnetic order, and no other was tried at the face.", "The surface stress is rough: in our test on one face of a metal, it went from 0.8 to 1.9 N/m with the mesh and the thickness.", "The cut breaks 45.6 Mg–Ni (2.83 to 2.93 Å), 15.2 Ni–Rh (2.47 Å) and 5.1 Mg–Mg (3.05 Å) bonds per nm², for the two new faces together.", "The slab's two sides differ, so its energy and stress are their means, and any pair of numbers is in the order of the terminations.", "The slab is bare and stoichiometric. A learned potential (PET-OMat) chose its cut and starting positions, from which r²SCAN relaxed it, with its middle held. A reconstruction may have been missed, and no other thickness was tried."], "caution": "The crystal's structure or ground state is in some doubt; see the notes after the results.", "values": {"mean_surface_energy_J_per_m2": 1.77, "work_function_eV": [4.8, 4.15], "mean_tensile_surface_stress_averaged_over_directions_N_per_m": 1.2, "outer_atoms_move_out_from_slab_middle_A": [{"Ni": -0.07}, {"Mg": -0.13}]}, "structure": {"cell": {"a": 4.774, "c": 12.324}, "sites": [["Mg", "6c", 0, 0, 0.3762], ["Ni", "9d", 0.5, 0, 0.5], ["Rh", "3a", 0, 0, 0]], "relaxed_in": "r²SCAN", "starting_structure": "a calculated one from the Alexandria database", "slab": {"atoms": 18, "thickness_A": 12.3, "surface_cell": {"a": 4.77, "b": 4.77, "gamma": 120.0}}}, "ground_state": {"method": "r²SCAN", "program": "dft", "energy_above_hull_meV_per_atom": 29, "magnetic_order": "ferromagnetic", "kind_of_order_is_decided_in_this_method": false}, "notes_on_the_results": {"notes": ["Another cut of this face gives 1.83 J/m², as the mean of its two sides.", "The remaining notes are on the crystal's structure and ground state.", "The crystal lies 29 meV per atom above another structure of this formula, one built by analogy with a form of Mg₂Ni₃Al, in space group P6_3/mmc.", "The magnetic order is undecided, since the lowest states are too close to rank with confidence. DFT often gives a metal weak moments that the real one lacks, so this one's may not be real."]}, "run_times": {"this_property": ["The learned potential PET-OMat, first guess at the structure, which DFT may not use (6 atoms): 8 s on 4 vCPUs (AMD EPYC).", "The learned potential PET-OMat, screening and relaxations of candidate slabs, 4 runs (at most 96 atoms): from 35 s (1 face) to 3.0 min (12 faces) on 16 vCPUs, summing to 5.0 min.", "r²SCAN relaxation in a fixed cell, 6 runs (spin-polarised, cell with vacuum, 4 steps): from 20 s (18 atoms, 64 k-points) to 2.2 min (36 atoms, 40 k-points) on 16 vCPUs, summing to 8.1 min.", "r²SCAN single point, 18 runs (spin-polarised): from 29 s (6 atoms, 2,304 k-points) to 2.5 min (36 atoms, 84 k-points, cell with vacuum) on 16 vCPUs (AMD EPYC), summing to 23 min.", "Together these used 9.7 vCPU-hours.", "These runs were for 6 cuts of its faces together."]}}